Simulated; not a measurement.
{"property": "formation energy and charge levels of a defect in a 2D semiconductor or insulator", "host": "monolayer InSe (GaSe type)", "formula": "InSe", "defect": "an adatom of Te", "symbol": "Te_ad", "series": ["Adatoms on monolayer InSe, with what is put in changing", "Monolayers with Te as an adatom, with the host changing"], "method": "Plane-wave PAW DFT in our DFT code, on a free-standing monolayer that repeats only in its plane, with no symmetry and no vibrations. r²SCAN+rVV10 made 103 rough relaxations in a cell of 36 sites at one k-point, from different sites, remade bonds, random moves and net spins, and from the lowest neutral shapes among 120 relaxations in a learned potential. The search had no starts from the learned potential PET-MAD. In 3,051 other cases its starts gave a neutral form over 0.1 eV (4% of a typical gap) below the other first starts' in 1.0%, and such a form of another defect in 2.4%. That test covered only neutral states. r²SCAN+rVV10 relaxed the lowest few at each charge in the main cell of 144 sites at Γ, and HSE06, which has no dispersion here, relaxed the lowest few of those, and each charge's shape at the next. r²SCAN+rVV10 also tried HSE06's lowest. rev-vdW-DF2 relaxed only r²SCAN+rVV10's lowest, or failing that HSE06's. Each of these three functionals has its own lattice, which is held. Forces were brought under 0.025 eV/Å. The charges from −2 to +2 were tried. The screened hybrid is a single point on HSE06's structure. It is r²SCAN with a share of exact exchange that follows the sheet's calculated screening, from 14% at short range to 100% at long range. Spin–orbit coupling is only in the values that name it, which are single points with any moment along the normal. Each listed charge's lowest state in the main cell was tested by our DFT code's search for lower electronic states. A charged cell is corrected to a lone defect by our own form of the dielectric-slab correction (after Komsa and others, Phys. Rev. X 4, 031044), with r²SCAN+rVV10's static polarisabilities and the far atoms' potentials.", "lab_check_and_known_error": "This kind missed its lab check for levels, sites and ionisation energies, and passed it for the type of doping. The levels were measured by tunnelling in Mo and W dichalcogenides on substrates, while these sheets are free, and are themselves uncertain by 0.1 to 0.35 eV. With spin–orbit shifts added, HSE06's one-electron levels missed 21 measured depths by 0.30 eV on average (14% of the gap, against a mark of 10%), mostly by being shallower, and ordered 87% of clearly different pairs rightly. Its charge transition levels missed 12 by 0.29 eV (15%), the screened hybrid's by 0.27 (14%), and both ordered only 55% rightly. HSE06 had the measured type of doping in 24 of 26 cases, and the site, shape or spin in 10 of 14, some of them measured on thicker crystals, and two hosts' ionisation energies missed by 3% on average. Before doubtful measurements were set aside those were 25 of 29, 10 of 15 and, for three hosts, 6%. No formation energy was checked against a measurement. In r²SCAN+rVV10, and mostly in Mo and W dichalcogenides, a cell about twice as large moved formation energies and levels by 0.02 eV on average (under 1% of the mean energy or gap), though a shallow carrier's can move by 0.2. In that functional VASP repeated 49 formation energies to 0.02 eV on average (0.7% of their mean size), and 99 levels to under 0.01 eV (0.3% of the gap). In 59 cases from across this kind, a search with three times the starts found an HSE06 state that was over 0.1 eV lower (4% of a typical gap) at 10 of 195 charges, by up to 0.85 eV, though at none in a Mo or W dichalcogenide.", "definitions": "A defect counts as named while its guests stay near their sites and no other atom leaves its own by most of a bond. Other defects of the same atoms, such as swaps, weren't searched in full. Charge transition levels are thermodynamic, between the lowest shapes and spins found at each charge, and include the weakly screened energy of charging a sheet in vacuum. Of the band gaps, only the screened hybrid's and G₀W₀'s have that energy too, so a level just beyond another method's edge (a negative depth) can be inside a free sheet's gap. The screened hybrid's depths can be a few tenths of an eV too large, as its gap is mostly wider than G₀W₀'s and lacks spin–orbit coupling. A substrate or a dielectric would narrow the gap, and make donors and acceptors shallower. A carrier spreads over the cell if its mean weight on the outer half of the atoms is over 60% of that on all. A charge that is only such a carrier isn't counted, and a method that doesn't hold a charge has no value for its levels. A defect that is positive at mid-gap acts as a donor, and one that is negative as an acceptor, while a neutral one may still be a deep trap. There two charges are given where a level lies within 0.1 eV, and a neutral defect's spread carrier counts as given up. The screening length is 2π times the in-plane polarisability. One-electron levels are Kohn–Sham eigenvalues above that method's valence band, aligned by the far atoms with no charge correction. They're among the ten bands on either side of the last filled one, less those that spread over the cell. Without spin or spin–orbit coupling each holds two electrons. HSE06's solid reservoirs have r²SCAN+rVV10's cells, which are scaled to its own minimum unless they hold layers, chains or molecules. In a limit that is rich in one of the host's elements, the monolayer sets the other's, and no further compound is considered. A method in which the monolayer is unstable against its elements has no such limits. Heights count from the bent sheet, and nearest atoms are in Å from the defect's middle, with z along the normal. Moments are Hirshfeld's. A small v is a vacancy.", "notes": ["In HSE06 and r²SCAN+rVV10 neutral Te_ad is metastable, since the same atoms are lower as another defect, which is described at the end. No barrier between them was calculated, and no other neutral value is of that form.", "In HSE06 the level to the charge -2 lies well inside the conduction band, and isn't listed."], "host_values": {"lattice_constants_Å": {"HSE06": [4.039], "r²SCAN+rVV10": [4.007], "rev-vdW-DF2": [4.049]}, "bonds_in_HSE06_Å": {"In–Se": [2.65], "In–In": [2.8]}, "band_gap_eV": {"HSE06": 2.27, "screened hybrid": 3.18, "r²SCAN+rVV10": 2.07, "rev-vdW-DF2": 1.46, "r²SCAN+rVV10 with spin–orbit coupling": 2.05, "G₀W₀ from r²SCAN, on HSE06's structure": 3.02}, "valence_band_from_the_vacuum_eV": {"HSE06": -6.43, "screened hybrid": -6.95, "r²SCAN+rVV10": -6.27, "rev-vdW-DF2": -6.16, "r²SCAN+rVV10 with spin–orbit coupling": -6.24}, "static_screening_length_in_r²SCAN+rVV10_Å": 40.1, "carriers_trapped_by_the_perfect_sheet": {"about": "In the same cells and methods, the sheet with no defect was searched for a pair of holes or of electrons that traps itself, from joined atoms and broken bonds, and in HSE06 for a single carrier, from a few distortions. A positive depth means that they are lower trapped than in the band, and a negative one that the state is metastable. No barrier to trapping was calculated, and none of this was checked against a measurement.", "states": [{"carriers": "a hole", "structure_in_HSE06": "No bond is made or broken. The largest moment is 0.09 μB, on Se.", "transition": "(+1/0)", "above_the_valence_band_eV": {"HSE06": -0.24, "screened hybrid": 0.2}}, {"carriers": "two holes", "structure_in_HSE06": "One In lies 1.09 Å outwards from a site of In, with 3 Se at 2.52 Å. One In lies 1.09 Å outwards from a site of In, with 3 Se at 2.52 Å. Those two sites are 2.80 Å apart, one above the other.", "transition": "(+2/0)", "above_the_valence_band_eV": {"HSE06": -0.41, "screened hybrid": -0.05, "r²SCAN+rVV10": -0.74}}]}, "formation_energy_eV_per_formula_unit": {"HSE06": -1.29, "r²SCAN+rVV10": -1.2, "rev-vdW-DF2": -0.89}}, "formation_energy_when_neutral_eV": {"caution": "Some of these results are doubtful; see the notes after them.", "from solid Te (P3_121)": {"HSE06": 1.68, "r²SCAN+rVV10": 1.77, "rev-vdW-DF2": 1.68}, "notes_on_the_results": {"caution": ["At the charge 0 the same atoms were 1.3 eV lower as another defect, in HSE06, which isn't counted."]}}, "energy_released_as_the_free_neutral_atom_joins_the_sheet_eV": {"HSE06": 0.5, "r²SCAN+rVV10": 0.73, "rev-vdW-DF2": 0.97}, "charge_with_the_Fermi_level_at_mid_gap": {"HSE06": "0", "screened hybrid": "0", "r²SCAN+rVV10": "0", "rev-vdW-DF2": "0"}, "charges_stable_within_the_gap": {"HSE06": [1, 0], "screened hybrid": [1, 0, -1]}, "charge_transition_levels": [{"transition": "(+2/+1)", "from_the_vacuum_eV": {"HSE06": -6.91, "screened hybrid": -7.09, "r²SCAN+rVV10": -6.98, "rev-vdW-DF2": -6.78, "r²SCAN+rVV10 with spin–orbit coupling": -7.04}, "above_the_valence_band_eV": {"HSE06": -0.47, "screened hybrid": -0.15, "r²SCAN+rVV10": -0.71, "rev-vdW-DF2": -0.62, "r²SCAN+rVV10 with spin–orbit coupling": -0.79}, "below_the_conduction_band_eV": {"HSE06": 2.74, "screened hybrid": 3.32, "r²SCAN+rVV10": 2.78, "rev-vdW-DF2": 2.08, "r²SCAN+rVV10 with spin–orbit coupling": 2.84}, "notes_on_the_results": {"caution": ["In HSE06 and the screened hybrid the perfect sheet's own level for trapped holes is deeper than this one or within 0.2 eV of it, so in this step the defect holds them little better, if at all."]}}, {"transition": "(+1/0)", "caution": "Some of these results are doubtful; see the notes after them.", "from_the_vacuum_eV": {"HSE06": -5.78, "screened hybrid": -5.81, "r²SCAN+rVV10": -5.81, "rev-vdW-DF2": -5.88, "r²SCAN+rVV10 with spin–orbit coupling": -5.74}, "above_the_valence_band_eV": {"HSE06": 0.66, "screened hybrid": 1.14, "r²SCAN+rVV10": 0.46, "rev-vdW-DF2": 0.28, "r²SCAN+rVV10 with spin–orbit coupling": 0.5}, "below_the_conduction_band_eV": {"HSE06": 1.61, "screened hybrid": 2.04, "r²SCAN+rVV10": 1.61, "rev-vdW-DF2": 1.18, "r²SCAN+rVV10 with spin–orbit coupling": 1.55}, "notes_on_the_results": {"caution": ["At the charge 0 the same atoms were 1.3 eV lower as another defect, in HSE06, which isn't counted."]}}, {"transition": "(0/-1)", "caution": "Some of these results are doubtful; see the notes after them.", "from_the_vacuum_eV": {"HSE06": -4.09, "screened hybrid": -4.17, "r²SCAN+rVV10": -4.03, "rev-vdW-DF2": -4.12, "r²SCAN+rVV10 with spin–orbit coupling": -4.04}, "above_the_valence_band_eV": {"HSE06": 2.34, "screened hybrid": 2.77, "r²SCAN+rVV10": 2.24, "rev-vdW-DF2": 2.04, "r²SCAN+rVV10 with spin–orbit coupling": 2.2}, "below_the_conduction_band_eV": {"HSE06": -0.07, "screened hybrid": 0.41, "r²SCAN+rVV10": -0.17, "rev-vdW-DF2": -0.57, "r²SCAN+rVV10 with spin–orbit coupling": -0.15}, "notes_on_the_results": {"caution": ["At the charge 0 the same atoms were 1.3 eV lower as another defect, in HSE06, which isn't counted."]}}], "agreement_of_the_methods": "HSE06, r²SCAN+rVV10 and rev-vdW-DF2 agree on the sign of the formation energy from the elements, and span 0.09 eV, or 5% of the largest. HSE06, screened hybrid, r²SCAN+rVV10 and rev-vdW-DF2 agree on its charge at mid-gap. From the vacuum, the 4 functionals' (+2/+1) levels span 0.31 eV, or 14% of HSE06's gap. From the vacuum, the 4 functionals' (+1/0) levels span 0.10 eV, or 4% of HSE06's gap. From the vacuum, the 4 functionals' (0/-1) levels span 0.14 eV, or 6% of HSE06's gap.", "states": [{"charge": 2, "method": "HSE06", "net_spin_μB": 0, "structure": "One Te lies 1.67 Å beyond the sheet's outer plane of atoms, bridging two atoms, with 2 Se at 2.57 Å. The sheet bends by 0.2 Å across the cell.", "Bader_charges_e": ["Te +0.50"], "one_electron_levels_in_the_gap_eV": {"HSE06": ["1.40: empty, 36% on Se, 32% on In, 32% on Te", "1.52: empty, 38% on Te, 31% on Se, 30% on In"], "r²SCAN+rVV10 with spin–orbit coupling": ["0.88 (×2): empty", "1.10 (×2): empty"]}, "charge_correction_eV": 2.82, "nearest_atoms": ["Te 0.00 0.00 4.18", "Se -0.88 -1.60 2.36", "Se 0.95 1.57 2.37", "In 1.36 -0.78 0.97", "Se -3.05 1.77 2.60", "Se 3.13 -1.80 2.57"]}, {"charge": 1, "method": "HSE06", "net_spin_μB": 1, "structure": "One Te lies 2.21 Å beyond the sheet's outer plane of atoms, in line with a site of Se along the normal, with 1 Se at 2.51 Å.", "largest_moments_μB": ["Te 0.87"], "Bader_charges_e": ["Te +0.29"], "one_electron_levels_in_the_gap_eV": {"HSE06": ["2.11: up, empty, 40% on Se, 38% on In, 22% on Te", "0.89: down, empty, 81% on Te, 12% on Se, 7% on In"], "r²SCAN+rVV10 with spin–orbit coupling": ["0.42: empty", "1.79: empty", "1.92: empty", "2.03: empty"]}, "charge_correction_eV": 0.73, "nearest_atoms": ["Te 0.00 0.00 4.79", "Se -0.09 -0.07 2.28", "In 2.16 1.25 1.29", "In -2.31 1.27 1.29", "In -0.07 -2.64 1.30"]}, {"charge": 0, "method": "HSE06", "net_spin_μB": 0, "structure": "One Te lies 2.29 Å beyond the sheet's outer plane of atoms, in line with a site of Se along the normal, with 1 Se at 2.51 Å.", "Bader_charges_e": ["Te -0.19"], "one_electron_levels_in_the_gap_eV": {"HSE06": ["1.17 (×2): filled, 82% on Te, 11% on Se, 7% on In"], "r²SCAN+rVV10 with spin–orbit coupling": ["0.94 (×2): filled", "1.38 (×2): filled"]}, "nearest_atoms": ["Te 0.00 0.00 4.92", "Se 0.00 -0.01 2.41", "In 2.15 1.23 1.37", "In -2.15 1.23 1.37", "In 0.00 -2.49 1.37"], "next_states_found": [{"higher_by_eV": {"HSE06": 0.36}, "net_spin_μB": 2, "structure": "One Te lies 2.68 Å beyond the sheet's outer plane of atoms, bridging two atoms, with 2 Se at 3.37 Å."}, {"higher_by_eV": {"HSE06": 0.79}, "net_spin_μB": 2, "structure": "One In lies 1.98 Å outwards from a site of In, with 3 Se at 2.63 Å and 1 Te at 2.73 Å. From it, that site's other neighbours are 1 In at 4.82 Å. One Te lies 3.45 Å beyond the sheet's outer plane of atoms, in line with a site of In along the normal, with 1 In at 2.73 Å."}]}, {"charge": -1, "method": "HSE06", "net_spin_μB": 1, "structure": "One In lies 1.84 Å outwards from a site of In, with 3 Se at 2.63 Å and 1 Te at 2.75 Å. From it, that site's other neighbours are 1 In at 4.10 Å. One Te lies 3.33 Å beyond the sheet's outer plane of atoms, leaning from its nearest atom, with 1 In at 2.75 Å.", "largest_moments_μB": ["Te 0.94"], "Bader_charges_e": ["In +1.07", "Te -0.34"], "one_electron_levels_in_the_gap_eV": {"HSE06": ["0.04 (×2): up, filled, 60% on Se, 32% on In, 8% on Te", "0.09: up, filled, 64% on Se, 33% on In", "0.24: up, filled, 73% on Te, 16% on Se, 11% on In", "0.66: up, filled, 53% on Se, 47% on In", "0.07 (×3): down, filled, 63% on Se, 34% on In", "0.52: down, filled, 87% on Te, 7% on Se, 6% on In", "0.66: down, filled, 53% on Se, 47% on In", "1.86: down, empty, 85% on Te, 8% on In, 7% on Se"], "r²SCAN+rVV10 with spin–orbit coupling": ["0.06 (×3): filled", "0.08 (×2): filled", "0.12: filled", "0.47: filled", "0.66 (×2): filled", "0.70: filled", "1.45: empty"]}, "charge_correction_eV": 0.74, "nearest_atoms": ["In -0.08 0.05 3.32", "Te 0.19 -0.10 6.06", "In -0.10 0.06 -0.78", "Se -0.12 2.64 2.86", "Se 2.15 -1.25 2.84", "Se -2.34 -1.22 2.86", "In 1.91 3.51 1.39", "In -2.09 -3.41 1.39", "In -4.11 0.07 1.38", "In -2.12 3.52 1.38", "In 3.92 0.07 1.38", "In 1.90 -3.44 1.38"], "next_states_found": [{"higher_by_eV": {"HSE06": 0.17}, "net_spin_μB": 1, "structure": "One Se lies 0.79 Å outwards and 1.18 Å sideways from a site of Se, with 1 Te at 2.51 Å and 2 In at 2.68 and 2.72 Å. From it, that site's other neighbours are 1 In at 3.80 Å. One Te lies 1.64 Å outwards and 1.22 Å sideways from a site of Se, with 1 Se at 2.51 Å and 1 In at 2.85 Å. The sheet bends by 0.2 Å across the cell."}]}], "lowest_neutral_shapes_of_the_search": [{"method": "r²SCAN+rVV10, roughly, in the small cell", "above_the_lowest_eV": 0.0, "net_spin_μB": 0, "structure": "One Te lies 2.28 Å beyond the sheet's outer plane of atoms, in line with a site of Se along the normal, with 1 Se at 2.50 Å."}, {"method": "r²SCAN+rVV10, roughly, in the small cell", "above_the_lowest_eV": 0.33, "net_spin_μB": 2, "structure": "One Te lies 2.61 Å beyond the sheet's outer plane of atoms, bridging two atoms, with 2 Se at 3.28 and 3.33 Å."}, {"method": "r²SCAN+rVV10, roughly, in the small cell", "above_the_lowest_eV": 0.48, "net_spin_μB": 0, "structure": "One Se lies 0.51 Å outwards and 1.02 Å sideways from a site of Se, with 1 Te at 2.52 Å and 2 In at 2.68 Å. From it, that site's other neighbours are 1 In at 3.64 Å. One Te lies 1.57 Å outwards and 1.30 Å sideways from a site of Se, with 1 Se at 2.52 Å and 1 In at 2.82 Å."}], "the_same_neutral_atoms_as_another_defect": {"lower_by_eV": {"HSE06": 1.28, "r²SCAN+rVV10": 1.32}, "method": "HSE06", "net_spin_μB": 0, "structure": "One Se lies 0.10 Å from the sheet's middle plane, bridging two atoms, with 2 In at 2.52 Å. One Te lies 0.72 Å outwards and 0.26 Å sideways from a site of Se, with 3 In at 2.82 and 2.87 (×2) Å. Of the host's atoms, these have drawn apart: In–In from 2.80 to 4.73 Å."}, "run_times": ["r²SCAN+rVV10 single point in our DFT code (36 atoms): 12 s on 4 vCPUs (AMD EPYC).", "r²SCAN+rVV10 rough relaxations of the search, up to eight in turn, in our DFT code, 20 runs (37 atoms): 85 to 1,555 s each on 4 vCPUs (AMD EPYC 9755).", "relaxations with a learned potential, and not DFT (37 atoms): 8 s on one shared H100.", "r²SCAN+rVV10 single point in our DFT code, 7 runs (144 to 145 atoms): 79 to 505 s each on 16 vCPUs (AMD EPYC, AMD EPYC 9755, Intel Xeon 6975P-C).", "r²SCAN+rVV10 relaxation in our DFT code, 7 runs (145 atoms): 217 to 1,728 s each on 16 vCPUs (AMD EPYC 9755).", "r²SCAN+rVV10 relaxation in our DFT code, in which at least one calculation stopped for want of memory, 3 runs (145 atoms): 379 to 1,302 s each on 16 vCPUs (AMD EPYC 9755).", "r²SCAN+rVV10 relaxation in our DFT code, 3 runs (145 atoms): 18 to 32 s each on one H100.", "HSE06 single point in our DFT code (144 atoms): 15 s on one H200.", "HSE06 relaxation in our DFT code, 19 runs (145 atoms): 16 to 89 s each on one H100.", "r²SCAN+rVV10 search for a lower electronic state in our DFT code, in which at least one calculation stopped for want of memory, 2 runs (145 atoms): 295 to 485 s each on 16 vCPUs (AMD EPYC 9755, Intel Xeon 6975P-C).", "r²SCAN+rVV10 search for a lower electronic state in our DFT code, 2 runs (145 atoms): 16 to 22 s each on one H100.", "HSE06 search for a lower electronic state in our DFT code, 6 runs (145 atoms): 61 to 105 s each on one H100.", "r²SCAN+rVV10 search for a lower electronic state in our DFT code, 5 runs (145 atoms): 554 to 1,882 s each on 16 vCPUs (AMD EPYC 9755).", "screened hybrid single point in our DFT code (144 atoms): 53 s on one H200.", "screened hybrid single point with a search for a lower electronic state in our DFT code, 5 runs (145 atoms): 85 to 340 s each on one H100.", "rev-vdW-DF2 single point in our DFT code (144 atoms): 48 s on 16 vCPUs (AMD EPYC).", "rev-vdW-DF2 relaxation with a search for a lower electronic state in our DFT code, 5 runs (145 atoms): 202 to 1,540 s each on 16 vCPUs (AMD EPYC 9755).", "r²SCAN+rVV10 spin–orbit single point in our DFT code (144 atoms): 18 s on one H200.", "r²SCAN+rVV10 spin–orbit single point with a search for a lower electronic state in our DFT code, 5 runs (145 atoms): 17 to 109 s each on one H100."]}